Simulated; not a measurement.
{"formula": "NaGaCl4", "space_group": "P2_12_12_1", "property": "infrared spectrum", "method": {"name": "r²SCAN+rVV10, from the harmonic vibrations at Γ and the Born charges, with the response to a field in r²SCAN", "program": "dft", "known_error": "In our tests of r²SCAN on 200 measured infrared and Raman lines of 41 crystals, half of the frequencies were within 1.6% and nine in ten within 7%, soft ones worst, but no intensity was compared with a measurement."}, "notes": ["By symmetry, the optical modes are 18A, seen in Raman spectra alone; and 17B1 + 17B2 + 17B3, seen in both Raman and infrared spectra.", "Only a few kinds of bond are examined in naming a mode's motion, so it may also stretch others.", "The lines are at their harmonic, transverse frequencies. Stability away from Γ wasn't calculated. Intensities are areas, averaged over directions and for a mole of the formula as it's written. A relative one has the largest as 100, and is null where symmetry forbids the line. Brackets give the direction of the field that is absorbed. Only the main shares of the kinetic energy are given.", "The remaining notes are on the crystal's structure and ground state.", "The gap of a halide in r²SCAN+rVV10 is typically 25 to 35% too narrow, by our tests."], "caution": "Some of these results are doubtful; see the notes after them.", "structure": {"cell": {"a": 6.125, "b": 9.675, "c": 10.06}, "sites": [["Na", "4a", 0.0594, 0.0373, 0.3684], ["Ga", "4a", 0.0339, 0.7369, 0.7128], ["Cl", "4a", 0.1371, 0.5586, 0.5966], ["Cl", "4a", 0.1722, 0.7293, 0.913], ["Cl", "4a", 0.1751, 0.9246, 0.6245], ["Cl", "4a", 0.1769, 0.7568, 0.2844]], "relaxed_in": "r²SCAN+rVV10", "starting_structure": "a calculated one from the Materials Project"}, "values": {"infrared_active_lines": 51, "strongest_line_cm-1": 369, "its_intensity_km_per_mol": 143, "total_intensity_km_per_mol": 777, "highest_polar_longitudinal_frequency_cm-1": 398, "lines": [{"frequency_cm-1": 33, "symmetry": "A", "relative_intensity": null, "raman_active": true, "kinetic_energy": "Cl 55%, Ga 26%, Na 19%", "motion": "shifts GaCl₄ groups"}, {"frequency_cm-1": 45, "symmetry": "B2 (∥ b)", "relative_intensity": 0, "raman_active": true, "kinetic_energy": "Cl 66%, Ga 33%", "motion": "shifts GaCl₄ groups"}, {"frequency_cm-1": 49, "symmetry": "B1 (∥ c)", "relative_intensity": 2, "raman_active": true, "kinetic_energy": "Cl 52%, Ga 33%", "motion": "shifts GaCl₄ groups"}, {"frequency_cm-1": 52, "symmetry": "A", "relative_intensity": null, "raman_active": true, "kinetic_energy": "Cl 63%, Na 22%"}, {"frequency_cm-1": 54, "symmetry": "A", "relative_intensity": null, "raman_active": true, "kinetic_energy": "Cl 63%, Ga 31%", "motion": "shifts GaCl₄ groups"}, {"frequency_cm-1": 59, "symmetry": "B3 (∥ a)", "relative_intensity": 2, "raman_active": true, "kinetic_energy": "Cl 78%, Ga 18%"}, {"frequency_cm-1": 65, "symmetry": "A", "relative_intensity": null, "raman_active": true, "kinetic_energy": "Cl 89%", "motion": "turns GaCl₄ groups"}, {"frequency_cm-1": 65, "symmetry": "B3 (∥ a)", "relative_intensity": 0, "raman_active": true, "kinetic_energy": "Ga 46%, Cl 42%", "motion": "shifts GaCl₄ groups"}, {"frequency_cm-1": 67, "symmetry": "B2 (∥ b)", "relative_intensity": 2, "raman_active": true, "kinetic_energy": "Cl 70%, Ga 24%", "motion": "shifts GaCl₄ groups"}, {"frequency_cm-1": 67, "symmetry": "B1 (∥ c)", "relative_intensity": 12, "raman_active": true, "kinetic_energy": "Na 49%, Cl 47%"}, {"frequency_cm-1": 69, "symmetry": "A", "relative_intensity": null, "raman_active": true, "kinetic_energy": "Cl 61%, Ga 29%"}, {"frequency_cm-1": 74, "symmetry": "B2 (∥ b)", "relative_intensity": 17, "raman_active": true, "kinetic_energy": "Cl 57%, Na 38%"}, {"frequency_cm-1": 76, "symmetry": "B3 (∥ a)", "relative_intensity": 0, "raman_active": true, "kinetic_energy": "Cl 76%, Ga 23%"}, {"frequency_cm-1": 77, "symmetry": "B2 (∥ b)", "relative_intensity": 0, "raman_active": true, "kinetic_energy": "Cl 69%, Na 18%"}, {"frequency_cm-1": 78, "symmetry": "B1 (∥ c)", "relative_intensity": 0, "raman_active": true, "kinetic_energy": "Cl 53%, Ga 45%", "motion": "shifts GaCl₄ groups"}, {"frequency_cm-1": 82, "symmetry": "A", "relative_intensity": null, "raman_active": true, "kinetic_energy": "Cl 75%", "motion": "turns GaCl₄ groups"}, {"frequency_cm-1": 89, "symmetry": "B1 (∥ c)", "relative_intensity": 1, "raman_active": true, "kinetic_energy": "Cl 94%", "motion": "turns GaCl₄ groups"}, {"frequency_cm-1": 89, "symmetry": "B3 (∥ a)", "relative_intensity": 4, "raman_active": true, "kinetic_energy": "Na 60%, Cl 39%"}, {"frequency_cm-1": 89, "symmetry": "B2 (∥ b)", "relative_intensity": 0, "raman_active": true, "kinetic_energy": "Cl 87%", "motion": "turns GaCl₄ groups"}, {"frequency_cm-1": 92, "symmetry": "B3 (∥ a)", "relative_intensity": 1, "raman_active": true, "kinetic_energy": "Cl 92%", "motion": "turns GaCl₄ groups"}, {"frequency_cm-1": 95, "symmetry": "A", "relative_intensity": null, "raman_active": true, "kinetic_energy": "Na 67%, Cl 22%"}, {"frequency_cm-1": 98, "symmetry": "B1 (∥ c)", "relative_intensity": 1, "raman_active": true, "kinetic_energy": "Cl 55%, Na 41%"}, {"frequency_cm-1": 101, "symmetry": "B2 (∥ b)", "relative_intensity": 0, "raman_active": true, "kinetic_energy": "Cl 56%, Na 30%"}, {"frequency_cm-1": 105, "symmetry": "B1 (∥ c)", "relative_intensity": 7, "raman_active": true, "kinetic_energy": "Cl 62%, Na 35%"}, {"frequency_cm-1": 108, "symmetry": "A", "relative_intensity": null, "raman_active": true, "kinetic_energy": "Cl 59%, Na 31%"}, {"frequency_cm-1": 108, "symmetry": "B3 (∥ a)", "relative_intensity": 6, "raman_active": true, "kinetic_energy": "Cl 75%, Na 18%"}, {"frequency_cm-1": 110, "symmetry": "B2 (∥ b)", "relative_intensity": 3, "raman_active": true, "kinetic_energy": "Na 77%, Cl 20%"}, {"frequency_cm-1": 112, "symmetry": "B3 (∥ a)", "relative_intensity": 8, "raman_active": true, "kinetic_energy": "Cl 86%", "motion": "bends GaCl₄ groups"}, {"frequency_cm-1": 114, "symmetry": "B1 (∥ c)", "relative_intensity": 3, "raman_active": true, "kinetic_energy": "Cl 56%, Na 29%, Ga 15%"}, {"frequency_cm-1": 122, "symmetry": "A", "relative_intensity": null, "raman_active": true, "kinetic_energy": "Cl 80%, Na 20%", "motion": "bends GaCl₄ groups"}, {"frequency_cm-1": 123, "symmetry": "B3 (∥ a)", "relative_intensity": 17, "raman_active": true, "kinetic_energy": "Na 70%, Cl 27%"}, {"frequency_cm-1": 124, "symmetry": "B1 (∥ c)", "relative_intensity": 2, "raman_active": true, "kinetic_energy": "Cl 85%, Na 15%", "motion": "bends GaCl₄ groups"}, {"frequency_cm-1": 129, "symmetry": "A", "relative_intensity": null, "raman_active": true, "kinetic_energy": "Cl 58%, Na 23%, Ga 19%", "motion": "bends GaCl₄ groups"}, {"frequency_cm-1": 130, "symmetry": "B2 (∥ b)", "relative_intensity": 0, "raman_active": true, "kinetic_energy": "Cl 91%", "motion": "bends GaCl₄ groups"}, {"frequency_cm-1": 137, "symmetry": "B2 (∥ b)", "relative_intensity": 0, "raman_active": true, "kinetic_energy": "Cl 50%, Na 30%, Ga 21%", "motion": "bends GaCl₄ groups"}, {"frequency_cm-1": 137, "symmetry": "B3 (∥ a)", "relative_intensity": 7, "raman_active": true, "kinetic_energy": "Cl 90%", "motion": "bends GaCl₄ groups"}, {"frequency_cm-1": 138, "symmetry": "B1 (∥ c)", "relative_intensity": 13, "raman_active": true, "kinetic_energy": "Cl 88%", "motion": "bends GaCl₄ groups"}, {"frequency_cm-1": 150, "symmetry": "B3 (∥ a)", "relative_intensity": 8, "raman_active": true, "kinetic_energy": "Cl 73%, Ga 23%", "motion": "bends GaCl₄ groups"}, {"frequency_cm-1": 151, "symmetry": "A", "relative_intensity": null, "raman_active": true, "kinetic_energy": "Cl 73%, Na 16%", "motion": "bends GaCl₄ groups"}, {"frequency_cm-1": 151, "symmetry": "B2 (∥ b)", "relative_intensity": 11, "raman_active": true, "kinetic_energy": "Cl 79%, Ga 18%", "motion": "bends GaCl₄ groups"}, {"frequency_cm-1": 155, "symmetry": "B1 (∥ c)", "relative_intensity": 11, "raman_active": true, "kinetic_energy": "Cl 81%", "motion": "bends GaCl₄ groups"}, {"frequency_cm-1": 158, "symmetry": "B2 (∥ b)", "relative_intensity": 29, "raman_active": true, "kinetic_energy": "Cl 78%, Na 19%", "motion": "bends GaCl₄ groups"}, {"frequency_cm-1": 158, "symmetry": "A", "relative_intensity": null, "raman_active": true, "kinetic_energy": "Cl 81%", "motion": "bends GaCl₄ groups"}, {"frequency_cm-1": 159, "symmetry": "B1 (∥ c)", "relative_intensity": 9, "raman_active": true, "kinetic_energy": "Cl 79%, Ga 16%", "motion": "bends GaCl₄ groups"}, {"frequency_cm-1": 163, "symmetry": "B3 (∥ a)", "relative_intensity": 0, "raman_active": true, "kinetic_energy": "Cl 74%, Na 18%", "motion": "bends GaCl₄ groups"}, {"frequency_cm-1": 164, "symmetry": "B1 (∥ c)", "relative_intensity": 0, "raman_active": true, "kinetic_energy": "Na 57%, Cl 36%"}, {"frequency_cm-1": 171, "symmetry": "B3 (∥ a)", "relative_intensity": 0, "raman_active": true, "kinetic_energy": "Cl 46%, Na 45%"}, {"frequency_cm-1": 176, "symmetry": "A", "relative_intensity": null, "raman_active": true, "kinetic_energy": "Cl 74%", "motion": "bends GaCl₄ groups"}, {"frequency_cm-1": 178, "symmetry": "B2 (∥ b)", "relative_intensity": 16, "raman_active": true, "kinetic_energy": "Cl 76%, Ga 16%", "motion": "bends GaCl₄ groups"}, {"frequency_cm-1": 183, "symmetry": "B2 (∥ b)", "relative_intensity": 10, "raman_active": true, "kinetic_energy": "Na 50%, Cl 45%"}, {"frequency_cm-1": 183, "symmetry": "A", "relative_intensity": null, "raman_active": true, "kinetic_energy": "Cl 51%, Na 43%"}, {"frequency_cm-1": 191, "symmetry": "B1 (∥ c)", "relative_intensity": 7, "raman_active": true, "kinetic_energy": "Cl 65%, Na 26%", "motion": "bends GaCl₄ groups"}, {"frequency_cm-1": 194, "symmetry": "B3 (∥ a)", "relative_intensity": 30, "raman_active": true, "kinetic_energy": "Cl 57%, Na 34%", "motion": "bends GaCl₄ groups"}, {"frequency_cm-1": 336, "symmetry": "B2 (∥ b)", "relative_intensity": 3, "raman_active": true, "kinetic_energy": "Cl 99%", "motion": "stretches Ga–Cl symmetrically"}, {"frequency_cm-1": 337, "symmetry": "A", "relative_intensity": null, "raman_active": true, "kinetic_energy": "Cl 97%", "motion": "stretches Ga–Cl"}, {"frequency_cm-1": 338, "symmetry": "B3 (∥ a)", "relative_intensity": 3, "raman_active": true, "kinetic_energy": "Cl 98%", "motion": "stretches Ga–Cl symmetrically"}, {"frequency_cm-1": 339, "symmetry": "B1 (∥ c)", "relative_intensity": 0, "raman_active": true, "kinetic_energy": "Cl 99%", "motion": "stretches Ga–Cl symmetrically"}, {"frequency_cm-1": 355, "symmetry": "B2 (∥ b)", "relative_intensity": 35, "raman_active": true, "kinetic_energy": "Cl 68%, Ga 32%", "motion": "stretches Ga–Cl antisymmetrically"}, {"frequency_cm-1": 356, "symmetry": "A", "relative_intensity": null, "raman_active": true, "kinetic_energy": "Cl 68%, Ga 32%", "motion": "stretches Ga–Cl antisymmetrically"}, {"frequency_cm-1": 359, "symmetry": "B1 (∥ c)", "relative_intensity": 92, "raman_active": true, "kinetic_energy": "Cl 64%, Ga 36%", "motion": "stretches Ga–Cl antisymmetrically"}, {"frequency_cm-1": 365, "symmetry": "B3 (∥ a)", "relative_intensity": 0, "raman_active": true, "kinetic_energy": "Cl 63%, Ga 37%", "motion": "stretches Ga–Cl antisymmetrically"}, {"frequency_cm-1": 367, "symmetry": "A", "relative_intensity": null, "raman_active": true, "kinetic_energy": "Cl 67%, Ga 33%", "motion": "stretches Ga–Cl antisymmetrically"}, {"frequency_cm-1": 369, "symmetry": "B3 (∥ a)", "relative_intensity": 100, "raman_active": true, "kinetic_energy": "Cl 64%, Ga 35%", "motion": "stretches Ga–Cl antisymmetrically"}, {"frequency_cm-1": 369, "symmetry": "B2 (∥ b)", "relative_intensity": 9, "raman_active": true, "kinetic_energy": "Cl 64%, Ga 36%", "motion": "stretches Ga–Cl antisymmetrically"}, {"frequency_cm-1": 373, "symmetry": "B1 (∥ c)", "relative_intensity": 0, "raman_active": true, "kinetic_energy": "Cl 63%, Ga 37%", "motion": "stretches Ga–Cl antisymmetrically"}, {"frequency_cm-1": 377, "symmetry": "A", "relative_intensity": null, "raman_active": true, "kinetic_energy": "Cl 62%, Ga 37%", "motion": "stretches Ga–Cl antisymmetrically"}, {"frequency_cm-1": 380, "symmetry": "B2 (∥ b)", "relative_intensity": 50, "raman_active": true, "kinetic_energy": "Cl 64%, Ga 36%", "motion": "stretches Ga–Cl antisymmetrically"}, {"frequency_cm-1": 385, "symmetry": "B1 (∥ c)", "relative_intensity": 11, "raman_active": true, "kinetic_energy": "Cl 61%, Ga 39%", "motion": "stretches Ga–Cl antisymmetrically"}, {"frequency_cm-1": 395, "symmetry": "B3 (∥ a)", "relative_intensity": 0, "raman_active": true, "kinetic_energy": "Cl 61%, Ga 38%", "motion": "stretches Ga–Cl antisymmetrically"}]}, "ground_state": {"method": "r²SCAN+rVV10", "program": "dft", "energy_above_hull_meV_per_atom": 0, "magnetic_order": "none"}, "notes_on_the_results": {"notes": ["The second strongest line, at 359 cm⁻¹, is 92% as strong as the strongest, so a small error could make them change places.", "The Born charges, as means over directions and each element's atoms, are 1.20 for Na, 2.49 for Ga and −0.92 for Cl. A line's dipole needn't follow from the mean Born charges, since their principal values run from −1.49 to −0.53 for Cl."]}, "run_times": {"this_property": ["r²SCAN+rVV10 finite-difference Γ-point phonons with their ground state (24 atoms, 16 k-points): 2.6 min on 16 vCPUs (AMD EPYC).", "r²SCAN DFPT permittivity and Born charges with their ground state (24 atoms, 16 k-points, further k-points of its own for the field's response): 18 s on 16 vCPUs (AMD EPYC).", "Together these used 46 vCPU-minutes."]}}